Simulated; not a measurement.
{"formula": "FeSe", "space_group": "P4/nmm", "property": "relaxed structure and ground state", "method": {"name": "revPBE+D3", "program": "dft", "in_general": "The crystal is relaxed with density functional theory in a plane-wave PAW code, using revPBE+D3, with spin. That is revPBE, a GGA functional, with the D3(BJ) correction for dispersion forces. DFT starts from a learned potential's guess (PET-MAD or PET-OMat) where that lies near the starting structure, and from the starting structure too where the guess goes far. A few collinear magnetic orders are tried wherever a moment survives, and the relaxation keeps the starting symmetry unless such an order lowers it. All this is at 0 K, for perfectly ordered crystals, without zero-point energy, spin–orbit coupling or a Hubbard U.", "caveats": ["The ground state's runs didn't search the filling of the open d or f shell, so a state of lower energy, perhaps with a gap, may have been missed."]}, "values": {"volume_Å3_per_atom": 17.74, "density_g_per_cm3": 6.31, "formation_energy_eV_per_atom": -0.27, "band_gap_eV": 0.0, "magnetic_order": "antiferromagnetic", "net_spin_moment_μB_per_formula_unit": 0.0, "largest_atomic_spin_moment_μB": 1.93}, "structure": {"origin_choice": 2, "cell": {"a": 3.647, "c": 5.335}, "sites": [["Fe", "2a", 0.75, 0.25, 0], ["Se", "2c", 0.25, 0.25, 0.2776]], "relaxed_in": "revPBE+D3", "starting_structure": "a measured one from the Crystallography Open Database", "before_relaxation": {"space_group": "P4/nmm", "origin_choice": 2, "cell": {"a": 3.774, "c": 5.522}, "sites": [["Fe", "2a", 0.75, 0.25, 0], ["Se", "2c", 0.25, 0.25, 0.2653]]}}, "measured": ["Measured at 295 K: a = 3.774 Å and c = 5.522 Å (Greenfield et al., Chemistry of Materials, 2014; COD 4002152). The relaxed volume is 9.8% smaller. In the measured cell, the relaxed fractional coordinates put every atom within 0.07 Å of its measured place."], "notes_on_the_results": {"notes": ["Relaxed FeSe: space group P4/nmm, 4 atoms in the primitive cell, 17.74 Å³ per atom, 6.31 g/cm³", "Neighbours: Fe has 4 Se at 2.35 Å and 4 Fe at 2.58 Å [FeSe₄ tetrahedron, angles 102 to 113°]. Se has 4 Fe at 2.35 Å.", "The strongest bonds, judged by their lengths, form layers, and the shortest contact between those is Se–Se at 3.50 Å.", "DFT ends in this structure both from the starting structure and from a learned potential's guess.", "Formation energy: −0.270 eV per atom, from ferromagnetic bcc Fe (space group Im-3m) and trigonal Se (space group P3_121).", "Magnetism: antiferromagnetic, with no net moment. Spins are opposed in 3/4 of the Fe–Fe pairs at 2.58 Å and in half at 3.65 Å. The moments within atomic spheres, whose radii are about 0.4 of each atom's shortest bond and so grow with it, are Fe ±1.93 μB.", "This is the lowest state found from 26 collinear starts. On one structure close to the final one, rougher runs with fewer k-points give the states these energies in meV per Fe, by the share of Fe–Fe pairs that are opposed: this order (3/4 at 2.58 Å and none at 5.33 Å), −137; half at 2.58 Å and none at 5.33 Å, −127; half at 2.58 Å and all at 5.33 Å, −125; all at 2.58 Å and all at 5.33 Å, −87; parallel (0.6 μB on Fe), 0. With each relaxed and with the full k-points, this state lies 84 meV per Fe below the state without moments. The list leaves out further states, from −87 up.", "This order strains the crystal by up to 0.7%, which is averaged out in the structure above.", "Band gap (revPBE+D3): none, as the valence and conduction bands overlap, by at least 0.11 eV. The density of states at the Fermi level, averaged over about 0.1 eV, is 0.18 per eV per atom."]}, "run_times": {"this_calculation": ["revPBE+D3 single point, 32 runs: from 2 s (4 atoms, 490 k-points, light settings) to 22 s (16 atoms, 128 k-points, spin-polarised, light settings) on 4 vCPUs, summing to 4.1 min.", "revPBE+D3 single point, 2 runs (16 atoms, 128 k-points, spin-polarised, light settings): 11 to 12 s each on 16 vCPUs.", "revPBE+D3 relaxation, 19 runs: from 4 s (4 atoms, 216 k-points, spin-polarised, 2 steps) to 44 s (4 atoms, 490 k-points, spin-polarised, 8 steps) on 4 vCPUs, summing to 5.5 min.", "revPBE+D3 relaxation, 12 runs (spin-polarised): from 9 s (8 atoms, 250 k-points, 9 steps) to 1.7 min (16 atoms, 144 k-points, 8 steps) on 16 vCPUs, summing to 6.1 min.", "revPBE+D3 single point with band energies, 3 runs (16 atoms, 320 k-points, spin-polarised): from 15 s (bands at 27 k-points) to 27 s (bands at 170 k-points) on 16 vCPUs (AMD EPYC), summing to 63 s.", "s-dftd3, D3 dispersion energies at several volumes (4 atoms): 1 s on 4 vCPUs (Intel Xeon).", "Together these used 2.7 vCPU-hours."]}}